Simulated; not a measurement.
{"formula": "Ag2TeBr6", "space_group": "R-3", "property": "one free layer's structure and bands, and the energy to peel it off the crystal", "method": {"name": "r²SCAN+rVV10, with HSE06 for the gap that is marked so", "program": "dft", "known_error": "In our tests its exfoliation energies lay within the wide scatter of measurements for three crystals and 35% under the one measurement for a fourth, the gaps of 11 monolayers were on average a fifth narrower than tunnelling spectra give on a substrate (which itself narrows them), and the ionisation energies of three dichalcogenides were within 0.15 eV of the usual values on a substrate, so that with the narrow gaps their affinities came out 0.4 to 0.6 eV too large, while wide-gap BN's ionisation energy was 1.5 eV too small. Those tests were all without HSE06."}, "notes": ["The layer's other figures leave out spin–orbit coupling.", "The shortest contact between the crystal's layers is Br–Br.", "The layer was relaxed with about 14 Å of vacuum between its images, keeping its symmetry, and wasn't tested for distortions or unstable vibrations. Its cell is converged to about 0.3% by its stress, with any steps made between relaxations in fixed cells.", "The space group and the ground state are the bulk crystal's, as are the sizes of the errors in the later notes, though their warnings about the method hold for the layer too.", "The remaining notes are on the crystal's structure and ground state.", "r²SCAN+rVV10 puts Cu's and Ag's filled d levels too high, so such a compound's gap is typically 1 to 2 eV too narrow, and can close.", "With spin–orbit coupling a gap in r²SCAN+rVV10 is usually too narrow, so it needn't be nearer the real one than the gap without."], "caution": "Some of these results are doubtful; see the notes after them.", "structure": {"free_layer": {"layer_group_in_its_standard_setting": "p-31m", "cell": {"a": 7.001, "b": 7.001, "gamma": 120.0}, "columns": ["element", "x", "y", "height_Å"], "atoms": [["Ag", 0.3333, 0.6667, 0.0], ["Ag", 0.6667, 0.3333, 0.0], ["Te", 0.0, 0.0, 0.0], ["Br", 0.0, 0.6827, -1.589], ["Br", 0.3173, 0.3173, -1.589], ["Br", 0.6827, 0.0, -1.589], ["Br", 0.0, 0.3173, 1.589], ["Br", 0.3173, 0.0, 1.589], ["Br", 0.6827, 0.6827, 1.589]], "relaxed_in": "r²SCAN+rVV10"}, "bulk_crystal": {"cell": {"a": 7.001, "c": 18.444}, "sites": [["Ag", "6c", 0, 0, 0.3205], ["Te", "3a", 0, 0, 0], ["Br", "18f", 0.0166, 0.3265, 0.0857]], "relaxed_in": "r²SCAN+rVV10", "starting_structure": "a calculated one, made by putting other elements into a structure from the Materials Project or the Crystallography Open Database and relaxing it with the learned potential PET-OMat"}}, "values": {"exfoliation_energy_meV_per_Å2": 13.4, "exfoliation_energy_meV_per_atom": 63, "layer_band_gap_eV": 2.28, "layer_gap_is_direct": null, "layer_least_direct_gap_eV": 2.32, "layer_least_direct_gap_at": "Γ", "layer_band_gap_hse06_eV": 3.1, "layer_band_gap_with_spin_orbit_eV": 2.0, "layer_ionisation_energy_eV": 6.66, "layer_electron_affinity_eV": 4.38, "layer_magnetic_order": "none", "layer_thickness_between_outermost_nuclei_Å": 3.18, "layer_strain_when_freed_percent": 0.0, "layer_spacing_in_the_crystal_Å": 6.15, "shortest_contact_between_layers_Å": 3.77}, "ground_state": {"method": "r²SCAN+rVV10", "program": "dft", "energy_above_hull_meV_per_atom": 3, "magnetic_order": "none"}, "notes_on_the_results": {"notes": ["The layer's gap comes out indirect, with its valence top at a point 0.5 of the way from Γ to K and its conduction bottom at Γ, but by under 0.1 eV, too little for the method to settle.", "In HSE06, by the DFT code, at the same positions and without spin–orbit coupling, the layer's gap is 3.10 eV, direct or nearly so. The crystal's gap in HSE06 is 2.86 eV.", "In the DFT code's r²SCAN+rVV10, the layer's gap is 2.00 eV with spin–orbit coupling and 2.28 eV without."]}, "run_times": {"this_property": ["r²SCAN+rVV10 single point, 11 runs (9 atoms): from 9 s to 18 s (both of those: 80 k-points) on 4 vCPUs (Intel Xeon), summing to 2.5 min.", "r²SCAN+rVV10 relaxation in a fixed cell, 2 runs (9 atoms, 16 k-points, cell with vacuum): 8 s (4 steps) and 10 s (6 steps) on 16 vCPUs (AMD EPYC).", "r²SCAN+rVV10 single point with band energies, 4 runs (9 atoms, cell with vacuum): from 8 s (12 k-points, bands at 29 k-points) to 11 s (12 k-points, bands at 33 k-points) on 16 vCPUs (AMD EPYC), summing to 40 s.", "HSE06 single point with band energies (9 atoms, 12 k-points, bands at 8 k-points, cell with vacuum): 19 s on 16 vCPUs (AMD EPYC).", "HSE06 single point with band energies (9 atoms, 50 k-points, bands at 5 k-points): 22 s on 16 vCPUs (AMD EPYC).", "r²SCAN+rVV10+SOC single point with band energies, 2 runs (9 atoms, 12 k-points, cell with vacuum): 10 s (bands at 9 k-points) and 17 s (with a search for the band edges over many further k-points) on 16 vCPUs (AMD EPYC).", "Together these used 44 vCPU-minutes."]}}